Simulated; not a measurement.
{"formula": "Mn6Ga2C", "space_group": "P4/mmm", "property": "Bader charges", "method": {"name": "r²SCAN, with Bader's analysis of the density", "program": "our DFT code", "known_error": "In our tests on over 100 crystals, our DFT code's and VASP's mean charges of an element differed by 0.01 e in the median, and by about 0.3 e at most, in perchlorates, where our DFT code's match a calculation with all the electrons."}, "notes": ["Sites are numbered by element in the order of the structure's list, and are given only where an element's atoms differ by 0.05 e or more.", "A Bader charge is not an oxidation state: in a salt it's usually smaller, and in an alloy it also counts how the atoms share the space.", "Our own script averages the atoms' charges, and gives any maximum of the density on a bond between two like atoms of a non-metal or metalloid to those atoms.", "Electrons between the atoms, as in an electride, count as an atom's unless the density has a maximum there.", "The remaining notes are on the crystal's structure and ground state.", "r²SCAN can give a metal moments that are too large, or that the real one lacks, and can choose the wrong order.", "r²SCAN's large moments on Mn made several metals' volumes over 5% too large in our tests."], "structure": {"cell": {"a": 3.966, "c": 7.592}, "sites": [["Mn", "2e", 0, 0.5, 0.5], ["Mn", "2f", 0, 0.5, 0], ["Mn", "2g", 0, 0, 0.2581], ["Ga", "2h", 0.5, 0.5, 0.248], ["C", "1a", 0, 0, 0]], "relaxed_in": "r²SCAN", "starting_structure": "a calculated one, made by putting other elements into a structure from the Materials Project or the Crystallography Open Database and relaxing it with the learned potential PET-OMat"}, "values": {"mean_charges_e": {"Mn": 0.44, "Ga": -0.5, "C": -1.64}, "charges_of_unlike_sites_e": {"Mn1": 0.3, "Mn2": 0.68, "Mn3": 0.34}, "mean_basin_volumes_Å3": {"Mn": 12.5, "Ga": 17.2, "C": 10.1}}, "ground_state": {"method": "r²SCAN", "program": "our DFT code", "energy_above_hull_meV_per_atom": 1, "magnetic_order": "ferrimagnetic"}, "run_times": {"this_property": ["Our DFT code, r²SCAN single point with Bader charges (9 atoms, 810 k-points, spin-polarised): 67 s on 4 vCPUs (AMD EPYC)."]}}